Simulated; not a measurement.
{"formula": "Ba2NbWO6", "space_group": "Fm-3m", "property": "band gap", "method": {"name": "HSE06, without phonons or spin–orbit coupling", "program": "dft", "known_error": "In our one test on a magnet of a 4d or 5d metal HSE06's gap was about 2 eV wider than the measured one, and in 44 magnetic insulators of 3d metals it missed by 0.7 eV on average."}, "notes": ["Whether the gap is direct is judged in the zone of the magnetic cell, which is twice as large as the crystal's primitive cell and folds its bands.", "Spin–orbit coupling, which is left out, may change this gap.", "An atomic sphere holds only a third to three quarters of a 4d or 5d ion's spin.", "The remaining notes are on the crystal's structure and ground state.", "The gap in r²SCAN+U may be too narrow, but a U on Mo or W can also open a gap in a crystal that is really a metal.", "The magnetic orders were compared without spin–orbit coupling, which is strong on W, and can change which is lowest.", "r²SCAN+U can choose the wrong magnetic order, or give one to a crystal that really has none."], "caution": "Some of these results are doubtful; see the notes after them.", "structure": {"cell": {"a": 8.22}, "sites": [["Ba", "8c", 0.25, 0.25, 0.25], ["Nb", "4a", 0, 0, 0], ["W", "4b", 0.5, 0.5, 0.5], ["O", "24e", 0.2435, 0, 0]], "relaxed_in": "r²SCAN+U (U = 3 eV on W)", "starting_structure": "a calculated one from the Alexandria database"}, "values": {"band_gap_eV": 0.35, "gap_type": "indirect", "least_direct_gap_eV": 0.96, "band_gap_with_spin_orbit_eV": null, "sizes_of_the_largest_moments_within_atomic_spheres_μB": {"W": 1.22}}, "ground_state": {"method": "r²SCAN+U", "program": "dft", "energy_above_hull_meV_per_atom": 30, "band_gap_eV": 0.79, "band_gap_with_spin_orbit_eV": 0.8, "magnetic_order": "antiferromagnetic"}, "notes_on_the_results": {"notes": ["HSE06 can hold up moments and open a false gap in a compound of a 4d or 5d metal that is really a metal, as many ruthenates and molybdates are.", "HSE06 with spin–orbit coupling isn't set up here for magnets. The change that the coupling makes in r²SCAN+U would leave a gap of 0.36 eV, but what it does to this partly filled shell there needn't hold in HSE06.", "The remaining notes are on the crystal's structure and ground state.", "The lowest calculated mixture of competing phases rests on the fitted energy of W, with which that metal's compounds are usually off by 0.1 eV for each of its atoms, and seldom by over 0.3. Alloys and other metal-rich compounds of W are left out in r²SCAN+U, and one of them might lower the mixture."]}, "run_times": {"this_property": ["HSE06 single point with band energies (20 atoms, 32 k-points, bands at 1 k-point, spin-polarised): 31 s on 16 vCPUs (AMD EPYC).", "PBEsol+U single point (20 atoms, 8 k-points, spin-polarised): 7 s on 4 vCPUs (AMD EPYC).", "HSE06 single point (20 atoms, 32 k-points, spin-polarised): 19 s on 16 vCPUs (AMD EPYC).", "Together these used 14 vCPU-minutes."]}}